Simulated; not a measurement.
{"formula": "SrCoPdAs2", "space_group": "I-4m2", "property": "magnetic ground state among collinear orders", "method": {"name": "r²SCAN", "program": "dft", "known_error": "On metals of V to Ni other than oxides and halides in our tests, it told rightly whether a magnet has a net moment or is an antiferromagnet in 82 of 96, made strong magnets' net moments 14% too large on average, and gave moments to 13 of 22 that have no magnetic order. Its competing phases and elements may have used any of our builds. Put on one zero, their energies agreed within 0.13 meV per atom in nine of ten, but about one magnetic run in fifty ended in another state."}, "notes": ["The moments are spins alone, and a site's is that within a sphere whose radius is about 0.4 of its atom's shortest bond.", "r²SCAN puts the magnetic metals Cr, Fe and Co too low in energy beside many of their compounds, so one that has been made can seem unstable, most of all where that element is among its competing phases.", "Plain r²SCAN's moments in the antiferromagnetic metals that we tested were about right where the measured ones are large, but 1 to 2 μB too high where those are about 2 μB or less. Plain r²SCAN also gives moments, small or large, to many metals that have no magnetic order."], "caution": "Some of these results are doubtful; see the notes after them.", "structure": {"cell": {"a": 4.129, "c": 11.53}, "sites": [["Sr", "2a", 0, 0, 0], ["Co", "2c", 0, 0.5, 0.25], ["Pd", "2d", 0, 0.5, 0.75], ["As", "4e", 0, 0, 0.3658]], "relaxed_in": "r²SCAN", "starting_structure": "a calculated one from the Alexandria database"}, "values": {"magnetic_order": "antiferromagnetic", "kind_of_order_is_decided_in_this_method": true, "net_moment_μB_per_formula_unit": 0.0, "site_moments_μB": {"Co": [1.77, -1.77]}, "list_of_orders": [{"order": "parallel spins", "energy_meV_per_magnetic_atom": 0}, {"order": "the ground state's order (spins opposed in all of the Co–Co pairs at 4.17 Å and half at 6.31 Å)", "energy_meV_per_magnetic_atom": 25}, {"order": "spins opposed in none of the Co–Co pairs at 4.17 Å and half at 6.31 Å", "energy_meV_per_magnetic_atom": 31}, {"order": "spins opposed in none of the Co–Co pairs at 4.17 Å and all at 6.31 Å", "energy_meV_per_magnetic_atom": 48}]}, "ground_state": {"method": "r²SCAN", "program": "dft", "energy_above_hull_meV_per_atom": 63}, "notes_on_the_results": {"notes": ["By their coarse meshes of k-points, the list's energies can be several meV off.", "Spins are opposed in all of the Co–Co pairs at 4.13 Å and in none at 5.84 Å. The spins form alternating (110) layers, 2.9 Å apart.", "This is the lowest state found from six collinear starts. The list's distances and energies, per Co, are from rougher runs with fewer k-points, on the structure relaxed from parallel spins. With the two compared states relaxed and with the full k-points, this state lies 5.3 meV per Co below parallel spins. The list leaves out further states, from +72 up.", "This order ends lower than in the list, after a relaxation that strains the crystal by up to 3.3%."]}}